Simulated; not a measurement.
{"formula": "AgZn2AlSe4", "space_group": "I-42m", "property": "electronic permittivity and Born charges", "method": {"name": "HSE06 perturbation theory, with the ions held, on the structure from r²SCAN", "program": "dft", "known_error": "In our tests of HSE06 on 19 crystals without moments, the electronic permittivity was typically 2% from the measured one, and at worst 35% too low."}, "notes": ["The indices and the reflectance, at normal incidence, hold well below the gap and above the vibrations, and the polarisability is by Clausius and Mossotti's relation. A single permittivity is a mean over directions, and the single index and the reflectance follow from the mean electronic permittivity. The principal indices are listed lowest first, and the birefringence is their spread.", "Tensors have x along a and y in the plane of a and b, and a Born tensor is that of the atom at its site's listed position, with a row for each direction of the field.", "The structure's stability wasn't tested in HSE06.", "The remaining notes are on the crystal's structure and ground state.", "r²SCAN puts Cu's and Ag's filled d levels too high, so such a compound's gap is typically 0.6 to 1.1 eV too narrow, and can close."], "values": {"electronic_permittivity": 5.98, "refractive_index": 2.45, "principal_refractive_indices": [2.434, 2.453, 2.453], "birefringence": 0.019, "reflectance_below_the_gap": 0.176, "electronic_polarisability_Å3_per_formula_unit": 28.2, "electronic_permittivity_tensor": [[6.02, 0, 0], [0, 6.02, 0], [0, 0, 5.92]], "born_charges_e": [{"site": "Ag", "mean": 1.04, "tensor": [[1.1, 0, 0], [0, 1.1, 0], [0, 0, 0.93]]}, {"site": "Zn", "mean": 2.15, "tensor": [[2.23, 0.06, 0], [-0.06, 2.23, 0], [0, 0, 2.01]]}, {"site": "Al", "mean": 2.5, "tensor": [[2.34, 0, 0], [0, 2.34, 0], [0, 0, 2.81]]}, {"site": "Se", "mean": -1.96, "tensor": [[-1.97, 0.12, 0.35], [0.12, -1.97, 0.35], [0.31, 0.31, -1.94]]}]}, "structure": {"cell": {"a": 5.814, "c": 11.204}, "sites": [["Ag", "2a", 0, 0, 0], ["Zn", "4d", 0, 0.5, 0.25], ["Al", "2b", 0, 0, 0.5], ["Se", "8i", 0.2328, 0.2328, 0.3714]], "relaxed_in": "r²SCAN", "starting_structure": "a calculated one, made by putting other elements into a structure from the Materials Project or the Crystallography Open Database and relaxing it with the learned potential PET-OMat"}, "ground_state": {"method": "r²SCAN", "program": "dft", "energy_above_hull_meV_per_atom": 10, "magnetic_order": "none"}, "run_times": {"this_property": ["HSE06 single point (8 atoms, 3×3×3 k-mesh): 16 s on 16 vCPUs (AMD EPYC).", "HSE06 DFPT permittivity and Born charges with their ground state (8 atoms, 3×3×3 k-mesh, 4×4×4 k-mesh for the field's response in a reduced basis, 2×2×2 k-mesh for the exact exchange in that response): 3.3 min on 32 vCPUs (AMD EPYC).", "Together these used 1.8 vCPU-hours."]}}